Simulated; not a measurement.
{"material": "amorphous Nb₀.₈Ti₀.₂O₂.₄ on monolayer WS₂", "family": "amorphous insulators on monolayer channels", "design": {"channel": "WS2", "host": "Nb", "guest": "Ti", "share": 0.2, "nitrogen": 0}, "what": "one periodic stack of amorphous Nb₀.₈Ti₀.₂O₂.₄ and monolayer WS₂, with two interfaces", "formula": "Nb24Ti6W12H8O76S24", "method": "A stack is periodic, with one perfect trigonal prismatic sheet of 12 formula units between the two faces of a film of the insulator. The film was melted and quenched alone by the learned potential PET-MAD, with every mass set to 25 u, and four hydrogens on each face, which extra anions balance (two H₂O in an oxide). Restraints kept it within 21 Å, the anions apart, and each hydrogen on an anion near its face. That potential, with D3's dispersion, laid the sheet on the film and set the stack's height. Then r²SCAN+rVV10 relaxed its atoms for up to about eight steps at Γ, and r²SCAN at one other k-point lined up the sheet and the film's middle by the potentials at their atoms. The insulator's edges are medians over 6 cells of the glass alone, which PET-MAD quenched and r²SCAN relaxed. They are from PBE0 with 1/ε∞ of exact exchange, in one snapshot of PET-MAD's zero-point and 300 K vibrations. The sheet is cut from the 2H crystal, as r²SCAN+rVV10 relaxes that. Its edges are the free sheet's in HSE06, each moved as spin–orbit coupling moves r²SCAN's. The code is our DFT code, but for the crystal, the spin–orbit shifts and the glass's ε∞, which are VASP's.", "check_against_measurements": {"summary": "This method failed its check, against 20 barriers for holes by photoemission on MoS₂ and WS₂ of one or more layers. A change of insulator was 1.31 eV off (root mean square), where 0.5 was allowed and predicting no change gives 1.28. The values were 1.0 eV off, and the worst, one each of TiO₂ and ZnO, 2.5 eV. Three changes of channel on silica were 0.95 eV off, against 0.57. Six conduction edges by internal photoemission were from 0.4 eV too low to 1.4 eV too high. These figures are from before hydrogen was tethered to the anions in the melt. The channel's gap, which the barrier for electrons subtracts, is unchecked, as are the density, the permittivity and the bonds.", "properties": {}}, "caveats": ["The barriers rest on the dipoles of the film's faces, which the potential and the assumed amount of hydrogen set, and the standard errors leave that out. The potential feels no long-range field, and nothing keeps a film unpolarised. So a stack's barriers are for the film's middle, between faces whose own can differ by 2 eV. An insulator that is grown on a sheet may meet it quite differently, and its screening of the sheet's gap isn't included.", "A stack has a gap if r²SCAN gives it over 0.3 eV at its one k-point. The others are averaged in, and the mean is unsound if they are the majority.", "By our own rule, a cell is partly crystallised if its cations' strongest Bragg peak is over half a perfect crystal's. Glassy ones have 0.15 to 0.4 of it, and some lie between.", "The hybrid's gaps of these glasses can miss those of real films by about 2 eV either way. Silica's is 9.9 eV against a measured 8.9 (Afanas'ev and Stesmans, 2000).", "The quick quench leaves defects in some films, such as molecules of water, or silicon with under four anions."], "this_stack": {"electron_barrier_ev": 0.186, "hole_barrier_ev": 3.02, "r2scan_gap_at_one_k_point_ev": 1.802}, "mean_of_all_stacks": {"electron_barrier_ev": -0.095, "hole_barrier_ev": 3.3, "percent_with_a_gap": 100.0}, "partly_crystallised": false, "strongest_bragg_peak_of_the_cations": 0.36, "closest_pair_across_without_hydrogen": {"atoms": "S–O", "angstrom": 3.03}, "hydrogens_on_no_anion": 0, "oxygens_with_two_or_more_hydrogens": 2, "quench_ps": 14.7, "structure_from_learned_potential": {"lattice_angstrom": [[10.97, 0.0, 0.0], [-5.485, 9.5, 0.0], [0.0, 0.0, 26.097]], "sites_fractional": [["W", 0.1822, 0.6668, 0.0517], ["S", 0.8488, 0.3341, 0.9915], ["S", 0.8484, 0.3339, 0.111], ["W", 0.349, 0.0003, 0.0512], ["S", 0.0161, 0.6671, 0.9921], ["S", 0.0156, 0.6671, 0.1114], ["W", 0.1827, 0.1671, 0.0512], ["S", 0.8504, 0.8346, 0.9928], ["S", 0.8495, 0.8341, 0.1116], ["W", 0.3489, 0.5, 0.0512], ["S", 0.0153, 0.1663, 0.9917], ["S", 0.0161, 0.1674, 0.1111], ["W", 0.5155, 0.8335, 0.0515], ["S", 0.1823, 0.5005, 0.9915], ["S", 0.1825, 0.5001, 0.1111], ["W", 0.5155, 0.3339, 0.0511], ["S", 0.1817, 0.9996, 0.9914], ["S", 0.1831, 0.001, 0.1106], ["W", 0.6823, 0.6674, 0.0516], ["S", 0.3487, 0.3334, 0.9914], ["S", 0.3491, 0.3338, 0.1109], ["W", 0.8487, 0.0004, 0.0519], ["S", 0.5158, 0.6669, 0.9918], ["S", 0.5151, 0.6667, 0.1112], ["W", 0.682, 0.1669, 0.0512], ["S", 0.3483, 0.8329, 0.9916], ["S", 0.3487, 0.8342, 0.1112], ["W", 0.8489, 0.5004, 0.0514], ["S", 0.5152, 0.1671, 0.9913], ["S", 0.515, 0.1673, 0.1108], ["W", 0.0164, 0.8337, 0.0517], ["S", 0.6827, 0.5017, 0.9915], ["S", 0.6819, 0.5005, 0.111], ["W", 0.0152, 0.3336, 0.0513], ["S", 0.6826, 0.9997, 0.9916], ["S", 0.6818, 0.0007, 0.1113], ["Nb", 0.3935, 0.8048, 0.4392], ["Nb", 0.5658, 0.7195, 0.5237], ["Ti", 0.1199, 0.2994, 0.6167], ["O", 0.9332, 0.8459, 0.379], ["O", 0.4955, 0.4828, 0.7789], ["Nb", 0.9957, 0.5013, 0.4525], ["O", 0.3175, 0.9817, 0.6213], ["O", 0.4472, 0.2365, 0.5972], ["O", 0.5237, 0.8606, 0.4932], ["O", 0.1805, 0.1357, 0.2147], ["O", 0.8894, 0.9812, 0.6578], ["Ti", 0.2385, 0.4448, 0.4968], ["O", 0.524, 0.3006, 0.3959], ["O", 0.2315, 0.3711, 0.5569], ["O", 0.549, 0.0217, 0.5965], ["O", 0.2038, 0.4134, 0.7685], ["Ti", 0.3727, 0.6354, 0.6443], ["Nb", 0.7299, 0.2891, 0.6844], ["O", 0.1514, 0.5011, 0.6278], ["O", 0.0167, 0.1874, 0.3239], ["Nb", 0.1119, 0.8206, 0.5357], ["O", 0.6148, 0.1888, 0.5246], ["O", 0.2181, 0.0447, 0.5426], ["O", 0.0141, 0.7507, 0.6883], ["O", 0.1176, 0.4106, 0.8581], ["O", 0.4466, 0.6356, 0.7151], ["Nb", 0.4217, 0.0838, 0.5529], ["O", 0.019, 0.0704, 0.5056], ["Nb", 0.1063, 0.8365, 0.3913], ["Nb", 0.5579, 0.8205, 0.7473], ["O", 0.94, 0.2147, 0.7806], ["O", 0.7368, 0.8254, 0.4748], ["O", 0.5456, 0.844, 0.6638], ["O", 0.9429, 0.7569, 0.8892], ["O", 0.223, 0.9025, 0.2185], ["O", 0.0149, 0.6522, 0.4969], ["O", 0.0598, 0.4072, 0.3995], ["O", 0.4324, 0.6824, 0.5807], ["Nb", 0.0924, 0.8898, 0.7412], ["O", 0.5819, 0.079, 0.421], ["O", 0.3346, 0.1559, 0.3004], ["O", 0.0915, 0.7027, 0.5935], ["O", 0.7654, 0.1396, 0.6951], ["O", 0.9309, 0.0897, 0.4072], ["Nb", 0.9091, 0.6516, 0.8342], ["Ti", 0.1128, 0.284, 0.3894], ["Nb", 0.3474, 0.4268, 0.7307], ["O", 0.177, 0.1593, 0.6291], ["O", 0.757, 0.2806, 0.6124], ["O", 0.4059, 0.1676, 0.483], ["Nb", 0.5592, 0.5845, 0.8411], ["O", 0.2002, 0.2899, 0.456], ["O", 0.4784, 0.7727, 0.3842], ["O", 0.4217, 0.4906, 0.8836], ["O", 0.2142, 0.1004, 0.4], ["Ti", 0.1969, 0.1026, 0.478], ["O", 0.443, 0.5592, 0.4896], ["O", 0.651, 0.4209, 0.7042], ["Nb", 0.9163, 0.1028, 0.722], ["O", 0.03, 0.0171, 0.7483], ["Nb", 0.0155, 0.4193, 0.7804], ["O", 0.8388, 0.3673, 0.7487], ["Nb", 0.5983, 0.2305, 0.448], ["O", 0.0986, 0.9055, 0.4645], ["O", 0.9444, 0.2146, 0.5899], ["O", 0.7171, 0.8903, 0.3314], ["O", 0.2963, 0.8906, 0.4123], ["Nb", 0.3271, 0.1535, 0.6551], ["O", 0.6781, 0.6828, 0.5662], ["O", 0.8815, 0.5009, 0.6623], ["O", 0.9873, 0.9548, 0.2792], ["O", 0.8398, 0.6893, 0.7661], ["O", 0.2848, 0.3573, 0.3573], ["O", 0.7099, 0.5426, 0.8494], ["Nb", 0.0851, 0.6134, 0.6548], ["O", 0.5291, 0.154, 0.6822], ["Nb", 0.8545, 0.0172, 0.4738], ["O", 0.0951, 0.5578, 0.7299], ["O", 0.9698, 0.8507, 0.5746], ["O", 0.7448, 0.9483, 0.5668], ["O", 0.0958, 0.8068, 0.8014], ["O", 0.0541, 0.2582, 0.6863], ["O", 0.7389, 0.6984, 0.6611], ["Nb", 0.8212, 0.8484, 0.6068], ["Nb", 0.798, 0.6022, 0.7009], ["Nb", 0.8973, 0.969, 0.3408], ["O", 0.2674, 0.9896, 0.711], ["O", 0.1568, 0.8782, 0.3217], ["Nb", 0.451, 0.95, 0.6669], ["O", 0.748, 0.919, 0.7482], ["O", 0.0353, 0.6477, 0.3963], ["O", 0.3058, 0.8834, 0.5251], ["O", 0.5282, 0.7357, 0.8128], ["O", 0.799, 0.3836, 0.4476], ["O", 0.9733, 0.5196, 0.8339], ["O", 0.2883, 0.7514, 0.6663], ["Ti", 0.3553, 0.2392, 0.3635], ["Nb", 0.7479, 0.1362, 0.5688], ["Nb", 0.1805, 0.0094, 0.2658], ["O", 0.2524, 0.627, 0.4588], ["O", 0.3309, 0.4473, 0.6555], ["O", 0.7117, 0.7639, 0.8878], ["O", 0.0526, 0.4193, 0.5014], ["O", 0.3397, 0.2547, 0.7164], ["O", 0.8017, 0.1446, 0.4977], ["O", 0.4782, 0.9339, 0.7425], ["H", 0.5641, 0.8147, 0.3625], ["H", 0.0688, 0.2197, 0.2923], ["H", 0.2294, 0.8243, 0.232], ["H", 0.1125, 0.1378, 0.192], ["H", 0.8084, 0.7749, 0.8935], ["H", 0.2122, 0.4237, 0.8598], ["H", 0.1103, 0.466, 0.8853], ["H", 0.7147, 0.8524, 0.892]]}, "structure_after_r2scan": {"lattice_angstrom": [[10.97, 0.0, 0.0], [-5.485, 9.5, 0.0], [0.0, 0.0, 26.097]], "sites_fractional": [["W", 0.1974, 0.6692, 0.0496], ["S", 0.8639, 0.3362, 0.989], ["S", 0.8637, 0.3359, 0.1094], ["W", 0.3639, 0.0025, 0.0491], ["S", 0.0313, 0.6691, 0.9894], ["S", 0.0306, 0.669, 0.1097], ["W", 0.1977, 0.169, 0.0491], ["S", 0.8643, 0.8366, 0.9903], ["S", 0.8645, 0.836, 0.11], ["W", 0.3641, 0.5021, 0.0493], ["S", 0.0301, 0.1689, 0.9893], ["S", 0.0309, 0.1699, 0.1091], ["W", 0.5304, 0.8357, 0.0496], ["S", 0.1975, 0.5029, 0.9892], ["S", 0.1974, 0.5023, 0.1095], ["W", 0.5306, 0.3359, 0.0492], ["S", 0.197, 0.002, 0.9888], ["S", 0.1979, 0.0027, 0.109], ["W", 0.6972, 0.6693, 0.0498], ["S", 0.3639, 0.3354, 0.9891], ["S", 0.3641, 0.3355, 0.1094], ["W", 0.8635, 0.0024, 0.0498], ["S", 0.5306, 0.6693, 0.9897], ["S", 0.5301, 0.6687, 0.1098], ["W", 0.6972, 0.1692, 0.0492], ["S", 0.364, 0.8354, 0.9893], ["S", 0.3639, 0.8362, 0.1096], ["W", 0.864, 0.5027, 0.0493], ["S", 0.5307, 0.1694, 0.989], ["S", 0.5304, 0.1691, 0.1093], ["W", 0.0311, 0.8358, 0.0495], ["S", 0.6974, 0.5034, 0.9892], ["S", 0.6971, 0.5022, 0.1095], ["W", 0.0305, 0.3364, 0.0493], ["S", 0.6972, 0.0019, 0.9893], ["S", 0.6968, 0.0028, 0.1097], ["Nb", 0.3863, 0.8092, 0.4435], ["Nb", 0.5607, 0.717, 0.5228], ["Ti", 0.1202, 0.3009, 0.6185], ["O", 0.9279, 0.8432, 0.3818], ["O", 0.4917, 0.4844, 0.778], ["Nb", 0.9916, 0.5025, 0.454], ["O", 0.3165, 0.9795, 0.6216], ["O", 0.4436, 0.2339, 0.5972], ["O", 0.5234, 0.863, 0.4961], ["O", 0.165, 0.1261, 0.2141], ["O", 0.8863, 0.9828, 0.6575], ["Ti", 0.2311, 0.4438, 0.4977], ["O", 0.5149, 0.2905, 0.3956], ["O", 0.2283, 0.3734, 0.5581], ["O", 0.5505, 0.0225, 0.5962], ["O", 0.1991, 0.4145, 0.7692], ["Ti", 0.3701, 0.6349, 0.6439], ["Nb", 0.7274, 0.2924, 0.6842], ["O", 0.1453, 0.4989, 0.6308], ["O", 0.0059, 0.1823, 0.3266], ["Nb", 0.1087, 0.8184, 0.5372], ["O", 0.6119, 0.1922, 0.5251], ["O", 0.2133, 0.0416, 0.5446], ["O", 0.0087, 0.7515, 0.6881], ["O", 0.1139, 0.409, 0.8587], ["O", 0.4411, 0.6326, 0.7146], ["Nb", 0.4197, 0.0843, 0.5533], ["O", 0.0131, 0.0666, 0.5075], ["Nb", 0.1016, 0.8361, 0.3916], ["Nb", 0.554, 0.8185, 0.7465], ["O", 0.9329, 0.2144, 0.7812], ["O", 0.7317, 0.8193, 0.4755], ["O", 0.5463, 0.8416, 0.663], ["O", 0.9408, 0.7581, 0.8887], ["O", 0.2015, 0.8891, 0.2192], ["O", 0.0059, 0.6503, 0.4987], ["O", 0.0582, 0.4043, 0.4032], ["O", 0.4236, 0.6804, 0.5799], ["Nb", 0.0843, 0.8896, 0.7419], ["O", 0.5775, 0.0741, 0.4246], ["O", 0.3223, 0.1492, 0.3], ["O", 0.0927, 0.7029, 0.5946], ["O", 0.7604, 0.1386, 0.6931], ["O", 0.9249, 0.0858, 0.411], ["Nb", 0.9057, 0.6516, 0.8348], ["Ti", 0.1057, 0.2772, 0.3919], ["Nb", 0.3413, 0.4249, 0.731], ["O", 0.1755, 0.1594, 0.6296], ["O", 0.7521, 0.2855, 0.6118], ["O", 0.4004, 0.1628, 0.4837], ["Nb", 0.5558, 0.5857, 0.8407], ["O", 0.1939, 0.2867, 0.4585], ["O", 0.4723, 0.7743, 0.3897], ["O", 0.4174, 0.4922, 0.8824], ["O", 0.2024, 0.0961, 0.4005], ["Ti", 0.1915, 0.0985, 0.4796], ["O", 0.4371, 0.5573, 0.489], ["O", 0.6475, 0.422, 0.7035], ["Nb", 0.9109, 0.104, 0.7227], ["O", 0.0223, 0.0174, 0.7492], ["Nb", 0.0126, 0.4203, 0.7816], ["O", 0.8365, 0.3661, 0.7478], ["Nb", 0.5949, 0.2294, 0.4483], ["O", 0.0957, 0.904, 0.4665], ["O", 0.9428, 0.2177, 0.5922], ["O", 0.708, 0.8869, 0.3355], ["O", 0.2927, 0.8947, 0.4133], ["Nb", 0.3236, 0.1511, 0.6566], ["O", 0.67, 0.684, 0.5684], ["O", 0.8798, 0.5017, 0.6633], ["O", 0.9772, 0.9503, 0.2826], ["O", 0.837, 0.6912, 0.7664], ["O", 0.2765, 0.35, 0.3591], ["O", 0.7062, 0.5439, 0.849], ["Nb", 0.0848, 0.6163, 0.6574], ["O", 0.5252, 0.1536, 0.6819], ["Nb", 0.8461, 0.0133, 0.478], ["O", 0.0922, 0.5621, 0.7318], ["O", 0.9654, 0.8474, 0.5754], ["O", 0.7512, 0.9552, 0.5642], ["O", 0.0917, 0.8055, 0.801], ["O", 0.0544, 0.2584, 0.6881], ["O", 0.7342, 0.7015, 0.6624], ["Nb", 0.8183, 0.8508, 0.6069], ["Nb", 0.7948, 0.6048, 0.701], ["Nb", 0.8884, 0.9653, 0.3443], ["O", 0.2583, 0.9914, 0.7114], ["O", 0.1469, 0.8749, 0.3225], ["Nb", 0.4547, 0.9518, 0.6657], ["O", 0.7441, 0.9182, 0.7482], ["O", 0.0336, 0.6465, 0.3981], ["O", 0.3037, 0.8819, 0.524], ["O", 0.5219, 0.7349, 0.8115], ["O", 0.7956, 0.3824, 0.4473], ["O", 0.9672, 0.516, 0.8345], ["O", 0.2893, 0.754, 0.6665], ["Ti", 0.346, 0.2311, 0.3632], ["Nb", 0.7496, 0.1428, 0.5692], ["Nb", 0.167, 0.0039, 0.2649], ["O", 0.2442, 0.6307, 0.4614], ["O", 0.3263, 0.4445, 0.6553], ["O", 0.7121, 0.7751, 0.8821], ["O", 0.0482, 0.4221, 0.5046], ["O", 0.3405, 0.2555, 0.7169], ["O", 0.8037, 0.1527, 0.499], ["O", 0.4767, 0.9347, 0.7408], ["H", 0.5576, 0.814, 0.3677], ["H", 0.055, 0.211, 0.2943], ["H", 0.2068, 0.81, 0.2328], ["H", 0.1099, 0.1431, 0.1892], ["H", 0.8063, 0.786, 0.8907], ["H", 0.2083, 0.4215, 0.861], ["H", 0.1044, 0.4619, 0.8864], ["H", 0.7186, 0.8656, 0.8789]]}, "definitions": "The barrier for holes is the channel's valence edge less the insulator's, and that for electrons is the insulator's conduction edge less the channel's. By our own rule, the glass's valence edge passes over one filled level for every 20 anions, which in oxides usually puts it 0.2 to 0.7 eV under the highest, and with nitrogen can put it further. Its conduction edge passes over up to as many empty levels that are spread over fewer than ten atoms.", "run_times": ["r²SCAN and HSE06 on the channel in our DFT code, 2 runs (3 to 12 atoms): 22 to 28 s each on 16 vCPUs (AMD EPYC, Intel Xeon).", "melt, quench and vibrations of the glass with PET-MAD, 6 runs (102 atoms): 1,759 to 2,333 s each on 4 vCPUs (AMD EPYC).", "r²SCAN relaxation of the glass in our DFT code, 6 runs (102 atoms): 398 to 823 s each on 16 vCPUs (AMD EPYC).", "levels of the glass in our DFT code, once with HSE06 and twice with dielectric-dependent PBE0, 6 runs (102 atoms): 441 to 710 s each on 16 vCPUs (AMD EPYC).", "melt and quench of the film with PET-MAD, 16 runs (114 atoms): 836 to 2,286 s each on 4 vCPUs (AMD EPYC, Intel Xeon).", "relaxation of the sheet on the film with PET-MAD and D3, 16 runs (150 atoms): 235 to 990 s each on 4 vCPUs (AMD EPYC, Intel Xeon).", "r²SCAN+rVV10 relaxation of the stack in our DFT code, 16 runs (150 atoms): 60 to 110 s each on 16 vCPUs (AMD EPYC)."]}